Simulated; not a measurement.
{"title": "The residual resistivity of ScAl (CsCl type) with vacancies on sites of Al, 6.1 for each 100 of all its sites, which is 12% of its Al sites", "composition, at.%": {"Sc": 53.3, "Al": 46.7}, "the perfect crystal": "ScAl (CsCl type), Pm-3m (221)", "series": ["The residual resistivity of ScAl (CsCl type) with vacancies on sites of Al", "The residual resistivity of ScAl (CsCl type) with defects, about 6 for each 100 of all the crystal's sites", "The residual resistivity of aluminides with vacancies on sites of Al, about 6 for each 100 of all the crystal's sites"], "method": "The Kubo–Greenwood formula, summed by our own script on the levels and velocities of plane-wave PAW DFT in VASP 6.6.1, in r²SCAN, PBEsol and LDA, all on structures that PBEsol relaxed at 400 eV on 2×2×2 k-points. Each method has one self-consistent run on each cell, on 8 other inequivalent k-points, at 400 eV, with a Gaussian smearing of 0.1 eV and the PBE PAW datasets Al and Sc_sv. The runs have no spin, and no moments were tried. A periodic cell conducts perfectly by itself, so each one's conductivity, as a mean over directions, was summed with an added scattering rate η of 0.1 to 0.5 eV (a Lorentzian's half width), and fitted to 1/(ρ + aη) + cη. The result is the cells' mean ρ, and the extrapolation is our own. The atoms are at rest, so it leaves out phonons, as well as grain boundaries, surfaces, spin–orbit coupling and localisation beyond the cell.", "structures found by": "Three supercells of different shapes each had 106 Sc and 106 Al sites. In each, 13 random Al atoms were taken out. Each cell was shaken and relaxed on the learned potential PET-MAD, and PBEsol then relaxed its atoms and its cell. The disorder is frozen in, and wasn't annealed. We didn't calculate whether the crystal would hold so much, or would hold it in this form, so a real film may instead have other defects, clusters or a second phase.", "our tests": "We compared about 680 of our results with about 3 defects for each 100 sites, in PBEsol, with the dilute limit by another method and program, which they needn't match exactly. In hosts with ample carriers, about 530 defects with no spin gave a median of 0.99 times that limit, with four fifths between 0.78 and 1.22 times, and all between 0.3 and 2.5. Another 70 weak scatterers, whose limit is under 5 µΩ·cm, gave 0.8 to 2.3 times, and 34 that were run with spin 0.2 to 1.9. In semimetals and other hosts with few carriers, 46 gave 0.1 to 3.3 times. That leaves out the cases that we call unresolved and ten whose guests lay in another place, and no larger amount was compared. The functionals share these errors, so their spread is no bound on them.", "lab check": "This method narrowly passed its lab check on crystals. r²SCAN (or PBEsol, for three with moments) was off by a factor of 1.32 on average, where our limit for passing is 1.35, against the measured residual resistivities of 21 crystals with 2 to 26% of vacancies or solutes. It gave 0.6 to 1.3 times the measured value, but 3.5 times for one nitride whose perfect crystal is unstable. It put in the right order all ten pairs that differ only in amount, and whose measured values differ by over 20%. None had interstitials or exchanged atoms, and none was of NiAl, TiN, Ru, Mo, Rh or Ir.", "results": {"r²SCAN": {"the residual resistivity, in µΩ·cm": 114, "the same from each cell alone, µΩ·cm": [107, 116, 120], "the same from η of 0.2 to 0.6 eV, µΩ·cm": 127, "the same for the perfect crystal, which should give zero, µΩ·cm": 1.2, "states at the Fermi level, per eV and atom": 0.53, "the perfect crystal's states there": 0.36}, "PBEsol": {"the residual resistivity, in µΩ·cm": 119, "the same from each cell alone, µΩ·cm": [112, 121, 124], "the same from η of 0.2 to 0.6 eV, µΩ·cm": 133, "the same for the perfect crystal, which should give zero, µΩ·cm": 2.0, "states at the Fermi level, per eV and atom": 0.6, "the perfect crystal's states there": 0.4}, "LDA": {"the residual resistivity, in µΩ·cm": 123, "the same from each cell alone, µΩ·cm": [116, 124, 127], "the same from η of 0.2 to 0.6 eV, µΩ·cm": 137, "the same for the perfect crystal, which should give zero, µΩ·cm": 2.3, "states at the Fermi level, per eV and atom": 0.61, "the perfect crystal's states there": 0.4}}, "the methods' range, as % of their mean": 8, "the resistivity over the number of defects for each 100 of all the sites, µΩ·cm": {"r²SCAN": 19, "PBEsol": 19, "LDA": 20}, "the relaxed cells, in PBEsol": {"density, g/cm³": 3.08, "the perfect crystal's density, g/cm³": 3.17, "swelling over the perfect crystal with as many sites, % by volume (unsure by 0.5 points or more)": -1.7, "the largest principal strain of any cell against the perfect crystal, at equal volumes, % (unsure by up to 2 points)": 1.2, "rms move of the atoms from their sites, Å": 0.13, "shortest and typical distance from an atom of the first element to the nearest of the second, Å": {"Al–Al": [2.87, 3.21], "Al–Sc": [2.79, 2.86], "Sc–Sc": [3.07, 3.18]}}, "the first cell": {"vectors, Å": [[-0.003, -13.255, 6.706], [3.321, -6.621, -13.4], [16.668, 3.321, 3.361]], "atoms, Å": [["Al", 0.05, -6.62, 3.35], ["Al", 0.06, -13.21, 6.66], ["Al", 3.26, -16.59, -6.68], ["Al", 3.3, -16.55, -3.35], ["Al", 3.34, -13.28, -6.73], ["Al", 3.42, -13.32, -3.3], ["Al", 3.41, -13.26, 0.03], ["Al", 3.32, -13.27, 3.34], ["Al", 3.39, -9.88, -10.03], ["Al", 3.36, -9.9, -6.68], ["Al", 3.36, -9.86, -3.39], ["Al", 3.32, -9.91, 3.32], ["Al", 3.36, -6.63, -10.09], ["Al", 3.31, -6.58, -6.68], ["Al", 3.37, -6.6, -3.39], ["Al", 3.32, -6.66, 3.39], ["Al", 3.28, -3.37, -6.69], ["Al", 3.36, -3.37, -3.39], ["Al", 3.36, -3.29, 0.04], ["Al", 3.28, 0.0, -0.08], ["Al", 6.71, -16.63, -3.33], ["Al", 6.66, -13.26, -6.75], ["Al", 6.55, -13.27, -3.29], ["Al", 6.65, -13.19, -0.01], ["Al", 6.58, -13.29, 3.33], ["Al", 6.66, -9.91, -10.08], ["Al", 6.7, -9.97, -6.62], ["Al", 6.67, -9.92, -3.38], ["Al", 6.76, -9.98, -0.02], ["Al", 6.74, -9.94, 6.71], ["Al", 6.67, -6.56, -10.08], ["Al", 6.65, -6.54, -3.27], ["Al", 6.74, -6.62, -0.02], ["Al", 6.61, -6.61, 3.37], ["Al", 6.59, -3.38, -3.26], ["Al", 6.69, -3.3, -0.03], ["Al", 6.58, -3.32, 3.36], ["Al", 6.7, 0.0, -0.06], ["Al", 9.85, -16.68, -3.28], ["Al", 9.98, -13.29, -6.73], ["Al", 9.94, -13.26, 0.03], ["Al", 9.95, -9.93, -6.63], ["Al", 9.95, -9.87, -3.43], ["Al", 9.97, -10.0, 0.05], ["Al", 10.03, -9.93, 3.35], ["Al", 9.94, -9.91, 6.75], ["Al", 9.85, -6.48, -9.99], ["Al", 10.03, -6.53, -6.68], ["Al", 10.02, -6.64, -3.34], ["Al", 9.97, -6.62, 0.03], ["Al", 9.99, -6.63, 3.35], ["Al", 10.03, -3.3, -6.74], ["Al", 9.96, -3.22, 0.05], ["Al", 9.99, -3.29, 3.37], ["Al", 9.96, -0.02, 0.04], ["Al", 13.3, -16.51, -3.35], ["Al", 13.27, -13.34, -6.63], ["Al", 13.36, -13.27, -3.37], ["Al", 13.3, -13.27, 0.02], ["Al", 13.37, -13.28, 3.39], ["Al", 13.26, -9.95, -6.65], ["Al", 13.31, -9.95, -3.37], ["Al", 13.27, -10.01, 0.04], ["Al", 13.29, -9.95, 3.41], ["Al", 13.35, -10.0, 6.63], ["Al", 13.36, -6.61, -10.02], ["Al", 13.3, -6.56, -6.71], ["Al", 13.29, -6.61, -3.31], ["Al", 13.3, -6.62, -0.01], ["Al", 13.34, -6.64, 3.4], ["Al", 13.33, -6.68, 6.68], ["Al", 13.26, -3.23, -6.71], ["Al", 13.35, -3.24, -3.33], ["Al", 13.33, -3.25, 0.0], ["Al", 13.39, -3.29, 3.43], ["Al", 13.36, 0.04, -0.03], ["Al", 13.3, -0.02, 3.41], ["Al", 16.69, -13.2, -3.36], ["Al", 16.69, -13.22, 0.01], ["Al", 16.68, -13.28, 3.35], ["Al", 16.72, -9.91, -6.73], ["Al", 16.69, -9.96, -3.37], ["Al", 16.68, -9.92, 0.02], ["Al", 16.74, -9.96, 6.76], ["Al", 16.67, -6.59, -6.73], ["Al", 16.66, -6.61, -3.34], ["Al", 16.68, -6.61, 0.07], ["Al", 16.65, -6.55, 3.29], ["Al", 16.69, -3.35, -6.68], ["Al", 16.66, -3.32, -3.37], ["Al", 16.67, -3.32, 0.09], ["Al", 16.63, -3.39, 3.35], ["Al", 16.66, 0.03, 0.01], ["Sc", 4.99, -11.55, -8.38], ["Sc", 5.04, -18.16, -5.09], ["Sc", 5.08, -14.99, -5.12], ["Sc", 5.07, -15.06, -1.57], ["Sc", 4.98, -11.61, -5.03], ["Sc", 4.9, -11.47, -1.61], ["Sc", 5.01, -11.48, 1.68], ["Sc", 5.02, -11.52, 5.02], ["Sc", 5.11, -8.17, -8.27], ["Sc", 5.09, -8.17, -5.09], ["Sc", 4.97, -8.27, -1.6], ["Sc", 5.03, -8.29, 1.65], ["Sc", 5.0, -8.39, 5.04], ["Sc", 4.98, -4.98, -8.35], ["Sc", 5.15, -4.98, -5.16], ["Sc", 4.88, -5.08, -1.55], ["Sc", 4.92, -5.06, 1.6], ["Sc", 8.31, -11.56, -8.36], ["Sc", 5.06, -15.03, 1.59], ["Sc", 4.97, -1.66, -1.67], ["Sc", 5.02, -1.61, 1.69], ["Sc", 8.23, -18.16, -5.19], ["Sc", 8.31, -14.89, -5.02], ["Sc", 8.29, -14.91, -1.67], ["Sc", 8.39, -11.71, -4.93], ["Sc", 8.41, -11.67, -1.79], ["Sc", 8.33, -11.65, 1.82], ["Sc", 8.33, -11.62, 4.92], ["Sc", 8.25, -8.19, -8.28], ["Sc", 8.23, -8.11, -5.11], ["Sc", 8.36, -8.28, -1.68], ["Sc", 8.26, -8.35, 1.77], ["Sc", 8.26, -8.35, 4.94], ["Sc", 11.52, -14.84, -4.89], ["Sc", 8.13, -4.98, -8.12], ["Sc", 8.42, -4.88, -4.91], ["Sc", 8.45, -4.86, -1.71], ["Sc", 8.31, -4.95, 1.7], ["Sc", 11.65, -11.59, -8.35], ["Sc", 8.24, -15.0, 1.62], ["Sc", 8.43, -1.63, -1.81], ["Sc", 8.27, -1.62, 1.75], ["Sc", 11.6, -8.27, -8.38], ["Sc", 11.65, -4.98, -11.69], ["Sc", 11.56, -14.81, -1.76], ["Sc", 11.57, -11.67, -4.94], ["Sc", 11.58, -11.64, -1.76], ["Sc", 11.61, -11.7, 1.77], ["Sc", 11.54, -11.71, 4.99], ["Sc", 11.67, -8.25, -5.04], ["Sc", 11.66, -8.31, -1.65], ["Sc", 11.67, -8.27, 1.67], ["Sc", 11.64, -8.28, 5.06], ["Sc", 15.09, -15.0, -4.94], ["Sc", 11.69, -4.96, -8.39], ["Sc", 11.61, -4.86, -4.9], ["Sc", 11.58, -4.85, -1.71], ["Sc", 11.66, -4.94, 1.69], ["Sc", 11.65, -4.96, 5.05], ["Sc", 11.55, -1.64, -4.91], ["Sc", 11.6, -1.65, -1.71], ["Sc", 11.7, -1.65, 1.69], ["Sc", 14.95, -8.29, -8.31], ["Sc", 11.73, 1.72, 1.73], ["Sc", 15.07, -14.95, -1.71], ["Sc", 14.99, -11.58, -5.06], ["Sc", 14.98, -11.59, -1.65], ["Sc", 15.05, -11.53, 1.75], ["Sc", 15.09, -11.52, 4.95], ["Sc", 14.99, -8.26, -5.02], ["Sc", 14.99, -8.29, -1.65], ["Sc", 15.04, -8.37, 1.76], ["Sc", 15.13, -8.29, 5.03], ["Sc", 14.98, -8.3, 8.34], ["Sc", 15.06, -4.85, -8.43], ["Sc", 14.95, -4.97, -5.03], ["Sc", 14.99, -4.97, -1.66], ["Sc", 14.92, -4.96, 1.65], ["Sc", 15.07, -5.04, 5.14], ["Sc", 18.41, -11.66, -5.12], ["Sc", 15.0, -1.65, -5.06], ["Sc", 15.03, -1.67, -1.64], ["Sc", 15.09, -1.55, 1.76], ["Sc", 15.13, -1.55, 5.0], ["Sc", 14.98, 1.66, 1.78], ["Sc", 18.34, -4.96, -8.47], ["Sc", 18.23, -15.0, -1.74], ["Sc", 18.34, -11.56, -1.65], ["Sc", 18.27, -11.49, 1.77], ["Sc", 1.63, -14.85, 1.61], ["Sc", 18.33, -8.26, -5.01], ["Sc", 18.35, -8.28, -1.65], ["Sc", 1.71, -11.58, -1.59], ["Sc", 1.65, -11.56, 1.59], ["Sc", 1.69, -11.49, 5.01], ["Sc", 18.35, -4.97, -5.02], ["Sc", 18.3, -4.95, -1.66], ["Sc", 1.8, -8.25, -1.62], ["Sc", 1.67, -8.3, 1.68], ["Sc", 4.96, -14.99, -8.36], ["Sc", 18.33, -1.66, -5.06], ["Sc", 1.63, -4.98, -4.99], ["Sc", 1.67, -4.99, -1.57], ["Sc", 1.69, -5.0, 1.57], ["Sc", 1.61, -1.8, -1.63], ["Sc", 4.93, -8.33, -11.78]]}, "run_times": ["relaxations with the learned potential PET-MAD, and not DFT, 4 runs (199 to 212 atoms): 29 to 59 s each on 4 vCPUs (AMD EPYC).", "PBEsol relaxation, in VASP, 5 runs (199 to 212 atoms): 1,121 to 5,163 s each on 32 vCPUs (AMD EPYC, Intel Xeon).", "r²SCAN single point with optical matrix elements, in VASP, 6 runs (199 to 212 atoms): 3,222 to 5,540 s each on 32 vCPUs (AMD EPYC, Intel Xeon).", "PBEsol single point with optical matrix elements, in VASP, 6 runs (199 to 212 atoms): 2,162 to 3,584 s each on 32 vCPUs (AMD EPYC, Intel Xeon).", "LDA single point with optical matrix elements, in VASP, 6 runs (199 to 212 atoms): 2,125 to 4,405 s each on 32 vCPUs (AMD EPYC, Intel Xeon)."]}